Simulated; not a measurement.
{"material": "amorphous La₂Si₂O₇", "defect": "Zn in place of La", "method": "These results are calculated by density functional theory, in the hybrid HSE06 unless a key names another functional. The film is modelled by 6 periodic cells, with no surface, which were chosen from 8 for a low energy, a wide gap and few dangling bonds. First the learned potential PET-MAD-S 1.6 quenched them from the melt at about 70 K/ps, with springs to keep hot anions from pairing. r²SCAN then aged each by keeping whichever of over 100 local disturbances lowered it, and r²SCAN+rVV10 relaxed it to zero stress. Plain r²SCAN then relaxed its atoms once more. Each site is a random La atom of a cell. The film only relaxes about the defect, and isn't melted or annealed with it, so an impurity that was there during growth may be bonded otherwise. Our plane-wave PAW DFT code relaxed each charge at fixed volume and spin, first in r²SCAN (500 eV) from distorted starts and from the neighbouring charges' structures, and then in HSE06 (450 eV) from the best of those, at Γ. Spin–orbit coupling and zero-point motion are left out. Charged cells have Kumagai and Oba's correction, and vertical levels that of Gake et al., both in our own code, with the film's dielectric constants from perturbation theory in r²SCAN, at Γ in one to three of its cells.", "known_error": "In our tests, mostly on vacancies, H and main-group guests in oxides and nitrides, a site's thermodynamic level in HSE06 moved by 0.05 eV in VASP at the same structures (root mean square), by 0.2 in a cell four times as large, and by 0.2 with 60% more starts, which moved a mean of six sites by 0.1. Most hardly moved, and a few by 1 eV or more. Those starts moved HSE06's vertical levels by 0.4 eV, and formation energies in both HSE06 and r²SCAN by 0.2, apart from two sites in Si₃N₄. Where we compared them, HSE06's gaps of such cells lay from about 1.5 eV under measured ones (SiO₂ and AlN) to about 1 over (Nb₂O₅), so whether a level near an edge is in a real film's gap isn't settled.", "check_against_measurements": "In HSE06, eleven vertical levels in amorphous oxides were 0.9 eV from measured absorption, photoemission and detrapping energies (root mean square), which misses our bar of 0.6, though an absorption also has the attraction that these leave out. The error in a change was 1.2 eV, against 2.1 for predicting none. HSE06's thermodynamic levels in two silicate glasses failed against redox potentials in melts: under 80% of pairs were in order, and changes were worse than predicting none. A melt compensates each charge and these cells don't, and the errors follow the defect's charge, by about 1 eV for each unit.", "definitions": "A level is the Fermi level at which two relaxed charges are equal in energy, whatever barrier lies between them. A vertical level keeps the atoms of its first charge, and has no attraction between electron and hole. Each method's edges are its own highest filled and lowest empty levels of the same cell with nothing added. They can be tail states, and they and the film's own traps can lie on the miscoordinated atoms that a fast quench leaves. U is the level at which a charge gains an electron less that at which it loses one. It is given only at sites where every carrier is on or beside the defect, and the spin on the Zn changes in both steps with no bond between anions made or broken, so its mean needn't be the difference of the mean levels. A carrier counts as spread if under about half of it lies in a sphere of 15 atoms' volume. So small a cell can't hold a shallow, hydrogen-like state. A state with no unpaired electron is spin-restricted. Each method has its own state of each charge, which is the lowest that it found, except that one with a spread carrier has to be 0.7 eV lower to count, and one with a carrier trapped elsewhere 0.5 eV. Charges that weren't tried can be lower, as the film itself can trap further carriers. A bond is any contact within 0.45 Å of the covalent radii's sum that no third atom bridges at over 80°. Formation energies have the Fermi level at the method's own valence edge, and exchange atoms with hcp Zn and double hcp La. They leave out what the glass itself gained, where undoing the defect shows a gain. If the Zn held all the change, its formal valence would be the charge plus 3. An atom's spin or share is that in its Voronoi cell.", "charges_tried": ["0", "−1"], "site": "6 of 6", "place_angstrom": [10.43, 4.46, 5.61], "bonds_of_the_La_that_was_there_in_r2scan": "O at 2.27, O at 2.31, O at 2.45, O at 2.55, O at 2.56, O at 2.95 Å", "the_host_cells_atoms_by_number_of_bonds_in_r2scan": {"La": {"6": 3, "7": 9, "8": 8}, "O": {"2": 5, "3": 45, "4": 20}, "Si": {"4": 20}}, "structure_before_relaxing_made_from_the_r2scan_host": {"lattice_angstrom": [[11.977, -0.311, 0.285], [-0.309, 11.547, -0.32], [0.277, -0.315, 11.584]], "positions_angstrom": {"La1": [6.48, 7.74, 9.42], "La2": [6.66, 2.02, 5.07], "La3": [6.73, 9.96, 1.28], "La4": [5.47, 8.17, 4.59], "La5": [9.79, 0.38, -0.18], "La6": [0.75, 9.2, 0.28], "La7": [9.28, 1.43, 8.03], "La8": [9.36, 7.27, 3.29], "La9": [0.95, -0.21, 9.03], "La10": [10.35, 4.17, 1.32], "La11": [0.18, 10.12, 3.99], "La12": [3.38, 5.8, 7.99], "La13": [4.55, 1.27, 8.06], "La14": [1.19, 6.81, 2.99], "La15": [9.71, 8.81, 7.21], "La16": [10.14, 1.26, 3.69], "La17": [2.3, 3.26, 2.92], "La18": [10.85, 5.68, 9.47], "La19": [4.13, 1.22, 0.53], "O20": [10.9, 0.72, 9.35], "O21": [4.3, 6.11, 5.93], "O22": [7.11, 6.42, 4.7], "O23": [6.88, 0.84, 7.22], "O24": [5.88, 3.31, 6.88], "O25": [1.76, 9.28, 9.64], "O26": [8.2, 0.31, 10.0], "O27": [4.76, 9.42, 2.6], "O28": [12.27, -0.19, 2.82], "O29": [6.24, 9.87, 10.7], "O30": [9.47, 3.77, 10.65], "O31": [1.03, 2.46, 6.84], "O32": [11.06, 7.54, 11.03], "O33": [10.6, 5.21, 3.43], "O34": [10.61, 9.65, 9.42], "O35": [6.36, 10.16, 8.28], "O36": [7.37, 7.7, 7.06], "O37": [9.0, 10.79, 2.36], "O38": [4.6, 4.47, 3.8], "O39": [3.07, 10.6, 7.9], "O40": [2.05, 1.42, 4.75], "O41": [12.03, 2.73, 4.66], "O42": [4.12, 8.09, 8.87], "O43": [1.0, 4.77, 1.53], "O44": [1.9, 1.77, 1.2], "O45": [6.54, 0.85, 1.4], "O46": [1.96, 8.95, 2.43], "O47": [4.11, 1.54, 3.18], "O48": [1.06, 5.03, 7.97], "O49": [8.48, 10.72, 6.93], "O50": [2.17, 5.01, 4.57], "O51": [11.52, 7.1, 7.72], "O52": [6.55, 3.22, 2.64], "O53": [7.26, 5.24, 10.86], "O54": [7.47, 9.0, 3.43], "O55": [11.27, 1.8, 1.48], "O56": [9.02, 2.71, 5.3], "O57": [3.42, 3.42, 8.47], "O58": [4.2, 3.59, 1.38], "O59": [4.5, 0.99, 5.71], "O60": [8.79, 9.69, -0.13], "O61": [8.8, 2.25, 1.72], "O62": [9.44, 6.7, 5.76], "O63": [9.03, 7.57, 9.39], "O64": [5.59, 0.6, 10.04], "O65": [7.43, 3.43, 8.99], "O66": [1.95, 6.67, 11.94], "O67": [12.51, -0.58, 11.76], "O68": [2.17, 8.09, 7.31], "O69": [0.2, 9.83, 6.65], "O70": [2.98, 1.52, 10.12], "O71": [0.68, 7.87, 5.06], "O72": [5.75, 5.52, 8.5], "O73": [10.85, 3.44, 7.93], "O74": [9.69, 9.52, 4.64], "O75": [3.6, 6.93, 3.56], "O76": [2.86, 10.77, 3.8], "O77": [0.92, 2.81, 9.33], "O78": [5.92, 5.64, 1.75], "O79": [5.99, 10.03, 5.71], "O80": [2.6, 4.29, 10.76], "O81": [3.07, 10.71, 0.98], "O82": [12.04, 4.78, 11.23], "O83": [7.89, 5.05, 6.98], "O84": [8.52, 6.01, 1.39], "O85": [11.41, 8.09, 2.69], "O86": [8.15, 0.09, 4.7], "O87": [11.52, 0.4, 5.7], "O88": [6.63, 7.78, 0.38], "O89": [7.19, 2.75, 11.6], "Si90": [0.62, 1.9, 5.38], "Si91": [2.9, 9.1, 8.48], "Si92": [7.22, 2.29, 1.43], "Si93": [6.64, 4.35, 7.83], "Si94": [7.87, 3.77, 10.53], "Si95": [0.68, 8.25, 6.63], "Si96": [6.78, -0.47, 9.98], "Si97": [7.84, 6.48, 6.12], "Si98": [3.25, 9.93, 2.38], "Si99": [8.46, 10.24, 3.81], "Si100": [5.3, 4.27, 2.32], "Si101": [7.05, 6.28, 0.76], "Si102": [0.5, 1.01, 1.19], "Si103": [1.53, 5.15, 11.66], "Si104": [9.93, 8.52, 10.4], "Si105": [0.46, 3.54, 7.94], "Si106": [3.66, 5.65, 4.53], "Si107": [6.85, 10.77, 6.81], "Si108": [3.55, 0.76, 4.46], "Si109": [2.51, 3.01, 9.75], "Zn110": [10.43, 4.46, 5.61]}}, "gap_in_hse06_ev": 5.77, "gap_in_r2scan_ev": 4.46, "levels": [{"charges": "0/−1", "above_valence_edge_in_hse06_ev": 1.5, "below_conduction_edge_in_hse06_ev": 4.27, "above_valence_edge_in_r2scan_ev": 0.76, "notes_on_hse06": ["Here a carrier lies mainly on the film's atoms beyond the defect's first neighbours at charge 0, in a trap that the film has anyway or that the defect made."]}], "states_in_hse06": [{"charge": "0", "unpaired_electrons": 1, "carriers": "some trapped elsewhere in the film", "lowest_of_the_charges_tried_at_fermi_levels": "below 1.50 eV", "formation_energy_in_r2scan_ev": 7.13, "bonds_of_the_added_Zn": "O at 1.88, O at 1.92, O at 2.00 Å", "atoms_with_most_spin": [{"atom": "O37", "spin": 0.65, "from_the_added_atom_angstrom": 5.7, "bonds": "Si at 1.82, La at 2.46, La at 2.63 Å"}, {"atom": "O86", "spin": 0.34, "from_the_added_atom_angstrom": 4.7, "bonds": "Si at 1.69, La at 2.48, La at 2.52 Å"}], "other_minima": [{"uncorrected_energy_over_this_in_hse06_ev": 0.82, "unpaired_electrons": 1, "carriers": "on or beside the defect"}, {"uncorrected_energy_over_this_in_hse06_ev": 0.99, "unpaired_electrons": 1, "carriers": "on or beside the defect"}], "unpaired_electrons_tried_in_either_method": [1], "starts": {"HSE06": 3, "r²SCAN": 13}, "largest_force_ev_per_angstrom": 0.02, "relaxed_positions_of_atoms_that_moved_over_0.15_angstrom": {"La2": [6.65, 2.2, 5.04], "La7": [9.35, 1.73, 8.31], "O20": [10.93, 0.81, 9.54], "O23": [7.01, 0.89, 7.09], "O24": [5.72, 3.26, 6.91], "O27": [4.75, 9.46, 2.78], "O28": [12.2, -0.33, 2.76], "O29": [6.43, 9.78, 10.58], "O30": [9.36, 3.67, 10.58], "O31": [0.92, 2.68, 6.7], "O35": [6.58, 10.21, 8.12], "O36": [7.6, 7.53, 7.17], "O37": [8.76, 10.78, 2.59], "O40": [2.2, 1.56, 4.85], "O41": [12.13, 2.65, 4.38], "O49": [8.86, 11.05, 7.08], "O51": [11.49, 7.25, 7.76], "O54": [7.38, 8.87, 3.35], "O56": [8.96, 2.83, 5.04], "O59": [4.64, 0.84, 5.66], "O60": [8.89, 9.66, 0.09], "O62": [9.48, 6.28, 5.7], "O64": [5.57, 0.44, 9.98], "O65": [7.23, 3.38, 9.04], "O73": [10.85, 3.56, 8.13], "O74": [9.54, 9.46, 4.76], "O77": [1.01, 2.78, 9.2], "O79": [7.04, 9.93, 5.56], "O83": [7.72, 4.9, 6.98], "O86": [8.06, 0.2, 4.44], "O87": [11.64, 0.43, 5.6], "Si90": [0.67, 1.99, 5.27], "Si93": [6.48, 4.3, 7.86], "Si97": [7.91, 6.3, 6.16], "Si99": [8.15, 10.1, 4.16], "Si107": [7.27, 10.93, 6.82], "Zn110": [9.86, 4.47, 4.92]}}, {"charge": "−1", "unpaired_electrons": 0, "lowest_of_the_charges_tried_at_fermi_levels": "above 1.50 eV", "formation_energy_in_r2scan_ev": 7.89, "correction_included_in_hse06_ev": 0.29, "bonds_of_the_added_Zn": "O at 1.90, O at 1.93, O at 1.98 Å", "unpaired_electrons_tried_in_either_method": [0], "starts": {"HSE06": 1, "r²SCAN": 9}, "largest_force_ev_per_angstrom": 0.044, "relaxed_positions_of_atoms_that_moved_over_0.15_angstrom": {"La7": [9.26, 1.61, 8.04], "La8": [9.35, 7.04, 3.4], "La11": [-0.07, 10.09, 3.85], "La15": [9.69, 8.85, 7.38], "O22": [7.22, 6.48, 4.77], "O24": [5.71, 3.21, 6.92], "O28": [12.67, -0.59, 2.49], "O29": [6.36, 9.79, 10.65], "O30": [9.35, 3.66, 10.64], "O31": [0.87, 2.56, 6.76], "O33": [10.15, 4.78, 3.38], "O35": [6.51, 10.12, 8.26], "O36": [7.6, 7.54, 7.2], "O37": [9.8, 10.65, 2.95], "O38": [4.76, 4.44, 3.88], "O41": [12.1, 2.66, 4.45], "O49": [8.6, 10.87, 6.93], "O51": [11.53, 7.24, 7.77], "O54": [7.65, 8.98, 3.23], "O55": [11.29, 1.61, 1.58], "O56": [8.9, 2.61, 5.47], "O60": [8.87, 9.77, 0.08], "O61": [8.8, 2.12, 1.61], "O62": [9.53, 6.17, 5.85], "O63": [8.99, 7.62, 9.57], "O65": [7.23, 3.36, 9.04], "O67": [12.56, -0.49, 11.58], "O72": [5.61, 5.47, 8.55], "O73": [10.79, 3.52, 8.13], "O74": [9.51, 9.18, 4.96], "O75": [3.75, 6.89, 3.54], "O79": [6.27, 9.91, 5.71], "O81": [3.3, 10.72, 0.98], "O83": [7.66, 4.9, 7.0], "O85": [11.4, 7.87, 2.8], "O86": [8.12, 0.0, 4.47], "Si93": [6.44, 4.27, 7.87], "Si97": [7.94, 6.31, 6.21], "Si99": [8.61, 10.12, 3.93], "Si102": [0.59, 0.91, 1.12], "Si104": [9.92, 8.56, 10.55], "Zn110": [9.7, 4.31, 5.2]}}]}